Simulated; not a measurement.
{"formula": "SrCa2H6", "space_group": "Immm", "property": "relaxed structure and formation energy", "method": {"name": "r²SCAN", "program": "dft", "known_error": "On compounds other than oxides and halides in our tests, it missed measured formation enthalpies by 0.06 eV per atom and volumes by 1.6% on average. Its competing phases and elements may have used any of our builds. Put on one zero, their energies agreed within 0.13 meV per atom in nine of ten, but about one magnetic run in fifty ended in another state."}, "notes": ["A learned potential took the relaxation's first steps, and DFT finished it. No distortion of lower symmetry was looked for, except any that an order of spins or orbitals brings, so the crystal may be unstable against one.", "The hull is built from a list of measured and predicted phases of these elements, in the same method. Most of those were relaxed by a learned potential and then loosely by DFT, which in a few left the potential's cell as it was.", "The formation energy leaves out zero-point energy, which matters with so much hydrogen.", "A label such as H1 counts that element's sites, in the structure's order.", "The formation energy is relative to fcc Sr (ferromagnetic in r²SCAN, unlike the real metal; the moments lower that metal by about 8 meV per Sr atom), fcc Ca and H₂ molecules.", "Our list of phases has no other structure of this formula, so none was compared."], "values": {"formation_energy_eV_per_atom": -0.63, "energy_above_hull_meV_per_atom": 39, "cohesive_energy_eV_per_atom": 2.85, "band_gap_eV": 0.79, "gap_is_direct": false, "least_direct_gap_eV": 1.59, "density_g_per_cm3": 2.23, "volume_Å3_per_atom": 14.36, "magnetic_order": "none", "dimensions_of_bonding": 3, "is_polar": false, "nearest_neighbours_Å": {"Ca–H": 2.36, "Sr–H": 2.46}, "neighbours": {"Sr": "8 H (4 at 2.46 and 4 at 2.49 Å) [SrH₈ cube]", "Ca": "8 H (2 at 2.36, 2 at 2.38 and 4 at 2.39 Å) [CaH₈ cube]", "H1": "2 Ca at 2.38 Å and 2 Sr at 2.46 Å", "H2": "3 Ca (1 at 2.36 and 2 at 2.39 Å) and 1 Sr at 2.49 Å"}, "shortest_distances_of_other_pairs_Å": {"Sr–Ca": 3.9, "Ca–Ca": 3.92, "Sr–Sr": 3.94}, "lowest_mixture_of_other_formulas": [{"formula": "CaH2", "space_group": "Pnma", "share_of_atoms": 0.667, "formation_energy_eV_per_atom": -0.673, "structure_is_from": "the Materials Project"}, {"formula": "SrH2", "space_group": "Pnma", "share_of_atoms": 0.333, "formation_energy_eV_per_atom": -0.661, "structure_is_from": "the Materials Project"}], "energy_above_that_mixture_meV_per_atom": 39}, "structure": {"cell": {"a": 3.938, "b": 5.575, "c": 11.775}, "sites": [["Sr", "2a", 0, 0, 0], ["Ca", "4i", 0, 0, 0.3315], ["H", "4h", 0, 0.2348, 0.5], ["H", "8l", 0, 0.2576, 0.1722]], "relaxed_in": "r²SCAN", "before_relaxation": {"source": "a calculated one from the Alexandria database", "space_group": "Immm", "cell": {"a": 3.928, "b": 5.559, "c": 11.734}, "sites": [["Sr", "2a", 0, 0, 0], ["Ca", "4i", 0, 0, 0.3315], ["H", "4h", 0, 0.2348, 0.5], ["H", "8l", 0, 0.258, 0.1723]]}}, "notes_on_the_results": {"notes": ["Through its 8 H, Sr shares edges with 2 Sr and 10 Ca. Through its 8 H, Ca shares edges with 5 Sr and 7 Ca.", "The relaxed crystal is itself among the listed phases, one from Alexandria.", "No moments survive from a start with parallel spins.", "The band gap is indirect, from Γ to the zone-boundary point k = (0, 0, 1). The least direct gap lies at a point near k = (0, 0, 0.24). Here k is in the reciprocal axes of the conventional cell.", "At its size, the gap in r²SCAN is typically 20 to 40% too narrow, by our tests, and can be under half the real one."]}, "run_times": {"relaxation_and_ground_state": ["The learned potential PET-MAD, first guess at the structure, which DFT may not use (9 atoms): 15 s on 4 vCPUs (AMD EPYC).", "r²SCAN single point, 2 runs (9 atoms): 8 s (64 k-points, spin-polarised) and 11 s (320 k-points) on 4 vCPUs (Intel Xeon).", "r²SCAN relaxation (9 atoms, 144 k-points, 6 steps): 13 s on 4 vCPUs (Intel Xeon).", "r²SCAN single point with band energies (9 atoms, 200 k-points, bands at 175 k-points): 7 s on 16 vCPUs (Intel Xeon).", "r²SCAN single point with band energies (9 atoms, 200 k-points, bands at 22 k-points): 10 s on 4 vCPUs (Intel Xeon).", "Together these used 5.7 vCPU-minutes."]}}